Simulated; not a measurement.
{"formula": "NaAg2CrBr6", "space_group": "R3", "property": "orbital make-up of the electronic states", "method": {"name": "r²SCAN+U+rVV10 (U = 1 eV on Cr), with Löwdin's projections of the states", "program": "our DFT code", "known_error": "In our tests on eleven compounds of Cr to Ni, VASP's U, which acts on other orbitals than our DFT code's, gave the d states 1 to 9 points more of the valence edge, in one made the lowest empty state another band's, and moved the d states' centre up by up to 0.4 eV and the anion's p down by up to 0.6 in the five where those were compared, while another choice of orbitals often changes a share by 10 to 60% of itself."}, "notes": ["Our DFT code projects the states on free atoms' orbitals, made orthogonal by Löwdin's method, and our own script averages over energy, so counts and shares are approximate.", "A shell's centre is the mean energy of the middle 80% of its filled states, over all its element's atoms, and its marks are the means around their 10% and 90% points. Its count includes its share of the bonds, so a formally empty shell has one too.", "Energies are from the valence-band top, and states are counted down to −12 eV, or −17 for Cr 3d and Br 4p. A shell may have gaps between its marks, so its centre is a mean and needn't be a level. Weight in a distant band can pull a mark far out, and the centre too.", "The U lowers the filled states of the shell that it acts on and raises the empty ones, so these figures depend on its size.", "The shares of the highest filled and the lowest empty state are means over any states that are degenerate with them. Those within 0.3 eV can differ, since a flatter band nearby can outweigh that state.", "The rest of the states lies in shells that aren't named, such as most elements' outer s, or in no orbital, as between the atoms. Most metals' empty p shells aren't projected on, so their neighbours' counts and shares take in part of that weight.", "These states are calculated without spin–orbit coupling, which would split Br 4p.", "The remaining notes are on the crystal's structure and ground state.", "In our tests on five chlorides and bromides, the gap in r²SCAN with a U was up to 1.5 eV too narrow.", "r²SCAN+U+rVV10 can choose the wrong magnetic order, or give one to a crystal that really has none."], "values": {"filled_shells": {"Ag 4d": {"electrons_per_atom": 9.9, "centre_eV": -2.1, "lower_mark_eV": -3.5, "upper_mark_eV": -0.6}, "Cr 3d": {"electrons_per_atom": 4.5, "centre_eV": -2.88, "lower_mark_eV": -4.6, "upper_mark_eV": -1.4}, "Br 4p": {"electrons_per_atom": 5.5, "centre_eV": -2.5, "lower_mark_eV": -4.2, "upper_mark_eV": -0.6}}, "shares_within_0.3_eV_of_the_valence_band_top_percent": {"Br 4p": 60, "Ag 4d": 37, "Cr 3d": 1, "the rest": 1}, "shares_within_0.3_eV_of_the_conduction_band_bottom_percent": {"Cr 3d": 55, "Br 4p": 37, "Ag 4d": 1, "the rest": 6}, "shares_of_the_highest_filled_state_percent": {"Br 4p": 61, "Ag 4d": 37, "Cr 3d": 1, "the rest": 1}, "shares_of_the_lowest_empty_state_percent": {"Cr 3d": 58, "Br 4p": 32, "Ag 4d": 1, "the rest": 9}, "other_spins_edge_below_the_valence_band_top_eV": 0.03, "other_spins_edge_above_the_conduction_band_bottom_eV": 1.51, "top_and_bottom_have_opposite_spins": false}, "structure": {"cell": {"a": 6.98, "c": 18.47}, "sites": [["Na", "3a", 0, 0, 0], ["Ag", "3a", 0, 0, 0.1949], ["Ag", "3a", 0, 0, 0.711], ["Cr", "3a", 0, 0, 0.5073], ["Br", "9b", 0.0454, 0.3576, 0.096], ["Br", "9b", 0.0391, 0.6604, 0.2548]], "relaxed_in": "r²SCAN+U+rVV10 (U = 1 eV on Cr)", "starting_structure": "a calculated one from the Alexandria database"}, "ground_state": {"method": "r²SCAN+U+rVV10", "program": "our DFT code", "energy_above_hull_meV_per_atom": 48, "magnetic_order": "ferromagnetic"}, "run_times": {"this_property": ["Our DFT code, r²SCAN+U+rVV10 single point with density of states (10 atoms, 5×5×5 k-mesh, 10×10×10 k-mesh for the density of states, spin-polarised): 1.8 min on 16 vCPUs (Intel Xeon)."]}}